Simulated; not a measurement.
{"formula": "CrFe2Ni2", "space_group": "P-1", "property": "magnetic ground state among collinear orders", "method": {"name": "r²SCAN", "program": "dft", "known_error": "On metals of V to Ni other than oxides and halides in our tests, it told rightly whether a magnet has a net moment or is an antiferromagnet in 82 of 96, made strong magnets' net moments 14% too large on average, and gave moments to 13 of 22 that have no magnetic order. Its competing phases and elements may have used any of our builds. Put on one zero, their energies agreed within 0.13 meV per atom in nine of ten, but about one magnetic run in fifty ended in another state."}, "notes": ["The moments are spins alone, and a site's is that within a sphere whose radius is about 0.4 of its atom's shortest bond.", "A label such as Fe1 counts that element's sites, in the structure's order.", "Moments that are too large can reverse the polarisation's sign, as they do in iron.", "r²SCAN puts the magnetic metals Cr, Fe and Co too low in energy beside many of their compounds, so one that has been made can seem unstable, most of all where that element is among its competing phases.", "In our tests r²SCAN made most magnetic metals' net moments too large, a few by over half. A weak moment can be several times too large, and even a large one may not be real."], "caution": "Some of these results are doubtful; see the notes after them.", "values": {"magnetic_order": "ferrimagnetic", "kind_of_order_is_decided_in_this_method": true, "net_moment_μB_per_formula_unit": 3.62, "magnetisation_T": 0.73, "site_moments_μB": {"Cr": -2.77, "Fe1": 2.91, "Fe2": 2.9, "Ni1": 0.5, "Ni2": 0.59}, "spin_polarisation_at_fermi_level_percent": -37, "list_of_orders": [{"order": "the ground state's order (spins opposed in all of the Cr–Fe2 pairs at 2.50 Å, none of the Fe1–Fe1 pairs at 2.51 Å, none of the Fe1–Fe2 pairs at 2.52 Å, all of the Cr–Fe1 pairs at 2.54 Å and all of the Cr–Fe2 pairs at 2.54 Å)", "energy_meV_per_magnetic_atom": 0}, {"order": "spins opposed in all of the Cr–Fe2 pairs at 2.50 Å, none of the Fe1–Fe1 pairs at 2.51 Å, none of the Fe1–Fe2 pairs at 2.52 Å, all of the Cr–Fe1 pairs at 2.54 Å and none of the Cr–Fe2 pairs at 2.54 Å", "energy_meV_per_magnetic_atom": 44}, {"order": "spins opposed in none of the Cr–Fe2 pairs at 2.50 Å, none of the Fe1–Fe1 pairs at 2.51 Å, none of the Fe1–Fe2 pairs at 2.52 Å, all of the Cr–Fe1 pairs at 2.54 Å and all of the Cr–Fe2 pairs at 2.54 Å", "energy_meV_per_magnetic_atom": 64}]}, "structure": {"cell": {"a": 4.411, "b": 4.399, "c": 6.695, "alpha": 108.76, "beta": 102.15, "gamma": 99.68}, "sites": [["Cr", "2i", 0.2484, 0.5033, 0.2503], ["Fe", "2i", 0.0578, 0.1028, 0.8537], ["Fe", "2i", 0.1639, 0.3032, 0.5554], ["Ni", "2i", 0.3549, 0.708, 0.9511], ["Ni", "2i", 0.4442, 0.9011, 0.6521]], "relaxed_in": "r²SCAN", "starting_structure": "a calculated one from the Alexandria database"}, "ground_state": {"method": "r²SCAN", "program": "dft", "energy_above_hull_meV_per_atom": 140}, "notes_on_the_results": {"notes": ["By their coarse meshes of k-points, the list's energies can be several meV off.", "The polarisation is averaged over about 0.1 eV, and is negative since it favours the minority spin.", "Spins are opposed in all of the Cr–Fe2 pairs at 2.50 Å and in none of the Fe1–Fe1 pairs at 2.51 Å.", "This is the lowest state found from 44 collinear starts. The list's distances and energies, per magnetic atom, are from rougher runs with fewer k-points, on the structure relaxed from parallel spins. Some spins of a parallel start turned over by themselves, so there is no relaxed parallel state to compare with. The list leaves out further states, from +68 up. The atoms that count as magnetic here are all of the Cr, all of the Fe and half of the Ni."]}}